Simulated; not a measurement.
{"formula": "Ti3B3N", "space_group": "Cmcm", "property": "electric field gradients and quadrupole couplings", "method": {"name": "r²SCAN", "program": "dft", "known_error": "In our tests on 74 crystals, 83 quadrupole couplings of various elements lay typically 10% from the measured ones, and within 25% four times in five, though small ones can be far off."}, "notes": ["The gradients are for atoms at rest. Vzz is the tensor's principal value of largest size. A coupling is the size of eQVzz/h, for the isotope's tabulated quadrupole moment Q (Stone, IAEA, INDC(NDS)-0833, 2021). A site's number counts its element's sites in the structure's order."], "caution": "Some of these results are doubtful; see the notes after them.", "structure": {"cell": {"a": 3.179, "b": 27.504, "c": 3.015}, "sites": [["Ti", "4c", 0, 0.0477, 0.25], ["Ti", "4c", 0, 0.714, 0.25], ["Ti", "4c", 0, 0.8596, 0.25], ["B", "4c", 0, 0.4202, 0.25], ["B", "4c", 0, 0.484, 0.25], ["B", "4c", 0, 0.6133, 0.25], ["N", "4c", 0, 0.7875, 0.25]], "relaxed_in": "r²SCAN", "starting_structure": "a calculated one, made by putting other elements into a structure from the Materials Project or the Crystallography Open Database and relaxing it with the learned potential PET-OMat"}, "values": {"sites": {"Ti1": {"Vzz_1e21_V_per_m2": 1.64, "asymmetry": 0.15, "isotope": "49Ti", "quadrupole_coupling_size_MHz": 9.78, "highest_NQR_line_MHz": 2.09}, "Ti2": {"Vzz_1e21_V_per_m2": -3.67, "asymmetry": 0.36, "isotope": "49Ti", "quadrupole_coupling_size_MHz": 21.9, "highest_NQR_line_MHz": 4.64}, "Ti3": {"Vzz_1e21_V_per_m2": -3.54, "asymmetry": 0.4, "isotope": "49Ti", "quadrupole_coupling_size_MHz": 21.2, "highest_NQR_line_MHz": 4.46}, "B1": {"Vzz_1e21_V_per_m2": -0.09, "asymmetry": 0.87, "Vzz_axis": "along b (towards a neighbouring B)", "isotope": "11B", "quadrupole_coupling_size_MHz": 0.092, "highest_NQR_line_MHz": 0.051}, "B2": {"Vzz_1e21_V_per_m2": 0.25, "asymmetry": 0.12, "Vzz_axis": "along a", "isotope": "11B", "quadrupole_coupling_size_MHz": 0.245, "highest_NQR_line_MHz": 0.123}, "B3": {"Vzz_1e21_V_per_m2": 0.33, "asymmetry": 0.26, "Vzz_axis": "along b", "isotope": "11B", "quadrupole_coupling_size_MHz": 0.324, "highest_NQR_line_MHz": 0.164}, "N": {"Vzz_1e21_V_per_m2": -2.45, "asymmetry": 0.25, "isotope": "14N", "quadrupole_coupling_size_MHz": 1.21, "highest_NQR_line_MHz": 0.986}}}, "ground_state": {"method": "r²SCAN", "program": "dft", "energy_above_hull_meV_per_atom": 20, "magnetic_order": "none"}, "notes_on_the_results": {"notes": ["By Löwdin's projections, B1's p orbital along the axis of Vzz holds 0.88 electrons, and the two across it 0.91 each on average; B2's p orbital along the axis of Vzz holds 0.93 electrons, and the two across it 0.87 each on average; B3's p orbital along the axis of Vzz holds 0.95 electrons, and the two across it 0.91 each on average. These counts move charge from anions to cations, so they compare only between sites with like neighbours, and to about 0.03 electron. In our tests an imbalance of under 0.2 electron followed the gradient poorly.", "At Ti1, Ti2, Ti3 and N, a coarser mesh of k-points may change the gradient by up to a quarter, or by 0.04 × 10²¹ V/m² where it is small.", "Where the asymmetry is near 1, Vzz's sign and axis say little."]}, "run_times": {"this_property": ["r²SCAN single point with electric field gradients, 2 runs (14 atoms): 8 s (640 k-points) and 13 s (1,386 k-points) on 16 vCPUs (AMD EPYC).", "r²SCAN single point (14 atoms, 640 k-points): 14 s on 16 vCPUs (AMD EPYC).", "Together these used 9.3 vCPU-minutes."]}}